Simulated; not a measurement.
{"formula": "V3IrN", "space_group": "Cmcm", "property": "electric field gradients and quadrupole couplings", "method": {"name": "r²SCAN", "program": "dft", "known_error": "These runs use the DFT code's usual PAW data, as the ground state did."}, "notes": ["The gradients are for atoms at rest. Vzz is the tensor's principal value of largest size. A coupling is the size of eQVzz/h, for the isotope's tabulated quadrupole moment Q (Stone, IAEA, INDC(NDS)-0833, 2021). A site's number counts its element's sites in the structure's order.", "Spin–orbit coupling is left out, which can move the gradients at and beside Ir. In our tests it moved some heavy elements' by next to nothing, and Bi's in Bi₂Se₃ by over half.", "The gradients are those of the magnetic state, whose order, uneven filling of the orbitals or slight distortion can give a site a gradient or an asymmetry that the structure's symmetry forbids. Where it makes a site's atoms differ, the largest is given. An NQR line leaves out the hyperfine field of that order, which would split it."], "caution": "Some of these results are doubtful; see the notes after them.", "values": {"sites": {"V1": {"Vzz_1e21_V_per_m2": 0.98, "asymmetry": 0.93, "isotope": "51V", "quadrupole_coupling_size_MHz": 1.23, "highest_NQR_line_MHz": 0.239}, "V2": {"Vzz_1e21_V_per_m2": 2.49, "asymmetry": 0.41, "isotope": "51V", "quadrupole_coupling_size_MHz": 3.13, "highest_NQR_line_MHz": 0.659}, "Ir": {"Vzz_1e21_V_per_m2": 9.85, "asymmetry": 0.5, "Vzz_axis": "along a (towards a neighbouring Ir)", "isotope": "191Ir", "quadrupole_coupling_size_MHz": 194, "highest_NQR_line_MHz": 101}, "N": {"Vzz_1e21_V_per_m2": 0.5, "asymmetry": 0.1, "isotope": "14N", "quadrupole_coupling_size_MHz": 0.246, "highest_NQR_line_MHz": 0.191}}}, "structure": {"cell": {"a": 2.815, "b": 10.488, "c": 8.04}, "sites": [["V", "4c", 0, 0.029, 0.25], ["V", "8f", 0, 0.3733, 0.0364], ["Ir", "4c", 0, 0.7473, 0.25], ["N", "4a", 0, 0, 0]], "relaxed_in": "r²SCAN", "starting_structure": "a calculated one from the Alexandria database"}, "ground_state": {"method": "r²SCAN", "program": "dft", "energy_above_hull_meV_per_atom": 54, "magnetic_order": "antiferromagnetic"}, "notes_on_the_results": {"notes": ["By Löwdin's projections in the DFT code, Ir's d orbitals hold 7.90 electrons, and dxy + dx²−y² − (dxz + dyz)/2 − dz² is +0.02, with z along the axis of Vzz. These counts move charge from anions to cations, so they compare only between sites with like neighbours, and to about 0.03 electron. A positive imbalance makes Vzz more positive, but uneven p orbitals, which aren't counted, often outweigh it.", "The gradient at Ir is less sure than the known error says.", "At V1, V2 and N, a coarser mesh of k-points may change the gradient by up to a quarter, or by 0.04 × 10²¹ V/m² where it is small.", "Where the asymmetry is near 1, Vzz's sign and axis say little.", "The remaining notes are on the crystal's structure and ground state.", "DFT often gives a metal weak moments that the real one lacks, so this one's may not be real.", "In its magnetic order, a distortion shifts atoms by up to 0.01 Å, which is averaged out in the structure that is given."]}, "run_times": {"this_property": ["r²SCAN single point with electric field gradients (20 atoms, 768 k-points, spin-polarised): 3.0 min on 16 vCPUs (Intel Xeon).", "r²SCAN single point with electric field gradients on a coarser k-mesh as a check (20 atoms, 360 k-points, spin-polarised): 2.9 min on 16 vCPUs (Intel Xeon).", "r²SCAN single point (20 atoms, 400 k-points, spin-polarised): 2.5 min on 16 vCPUs (AMD EPYC).", "Together these used 2.2 vCPU-hours."]}}